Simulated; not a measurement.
{"formula": "BiScS3", "space_group": "P2_1/m", "property": "self-trapping of a carrier as a small polaron", "of": {"carrier": "hole"}, "method": {"name": "r²SCAN+rVV10 supercell at one k-point, searched from several distortions in PBEsol, with the carrier's self-interaction avoided by taking its energy from an orbital of the distorted, neutral cell and its forces from a run with a twentieth of it, and corrected for the cell's size", "program": "VASP 6.6.1, with our DFT code for the permittivities, and pydefect 0.10.1 for the correction", "known_error": "In 34 cases in oxides and halides, of which only three were free holes, it agreed with measurement on whether a carrier traps itself."}, "notes": ["A starting distortion around a single atom was calculated for S and Bi, and for no other element.", "Only a few of the crystal's bonds and sites were distorted, so a trap elsewhere isn't ruled out.", "The values leave out spin–orbit coupling.", "The remaining notes are on the crystal's structure and ground state.", "Without spin–orbit coupling, the gap in r²SCAN+rVV10 of a compound of Pb, Bi or Po can be far wider than the real one, as it is in PbTe and Bi₂Te₃.", "With spin–orbit coupling a gap in r²SCAN+rVV10 is usually too narrow, so it needn't be nearer the real one than the gap without."], "structure": {"cell": {"a": 6.365, "b": 3.831, "c": 10.6, "beta": 103.85}, "sites": [["Bi", "2e", 0.1316, 0.25, 0.1599], ["Sc", "2e", 0.2622, 0.25, 0.5174], ["S", "2e", 0.5184, 0.25, 0.3557], ["S", "2e", 0.7262, 0.25, 0.9698], ["S", "2e", 0.9536, 0.25, 0.6301]], "relaxed_in": "r²SCAN+rVV10", "starting_structure": "a calculated one from the Alexandria database"}, "values": {"trapping_energy_eV": 0.0}, "ground_state": {"method": "r²SCAN+rVV10", "program": "our DFT code", "energy_above_hull_meV_per_atom": 50, "magnetic_order": "none"}, "notes_on_the_results": {"notes": ["The supercell has 50 atoms, and its images lie 10.0 Å apart. In that cell, at one mean-value k-point, away from Γ, VASP relaxed six starting distortions with PBEsol, in which none bound the hole, and then the likeliest that hadn't stayed localised with r²SCAN+rVV10. In r²SCAN+rVV10, at that k-point, the undistorted cell's highest filled orbital is 76% on S and 21% on Bi, counting only what lies within spheres about the atoms.", "No self-trapped hole was found. Held on a pair of S that were 3.57 Å apart, it costs 0.6 eV more than a free one in PBEsol. From the likeliest other starting structure it spread too far to count as localised in both functionals, even when the forces that it exerts on the atoms were artificially increased. So the trapping energy is given as 0. A large polaron, wider than the cell, isn't ruled out."]}, "run_times": {"this_property": ["Our DFT code, r²SCAN single point, 2 runs (10 atoms): 9 s (36 k-points) and 20 s (150 k-points) on 4 vCPUs (AMD EPYC).", "Our DFT code, r²SCAN single point with band energies (10 atoms, 36 k-points, bands at 101 k-points): 8 s on 16 vCPUs (AMD EPYC).", "Our DFT code, r²SCAN single point with band energies, 2 runs (10 atoms, 36 k-points): 10 s (bands at 24 k-points) and 13 s (bands at 10 k-points) on 4 vCPUs (AMD EPYC).", "Our DFT code, r²SCAN DFPT Γ-point phonons, permittivity and Born charges with their ground state (10 atoms, 60 k-points, further k-points of its own for the field's response): 32 s on 16 vCPUs (AMD EPYC).", "pydefect, finite-size charge corrections, 3 runs: 3 to 7 s each on 4 vCPUs (AMD EPYC), summing to 14 s."]}}